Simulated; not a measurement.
{"molecule": "Zr(MeCp)Me(OMe)", "what": "The cross section and rate for the ionisation of methoxo(methyl)(methylcyclopentadienyl)zirconium by electrons, with its polarisability, in the gas", "formula": "C8H13OZr", "ligands": {"MeCp": "methylcyclopentadienyl", "Me": "methyl", "OMe": "methoxo"}, "about": "Each species is calculated as one molecule in vacuum, in its lowest form found. Molecules are chosen to fill series, and some have never been made.", "series": ["The ions of Zr(MeCp)ₙMe(OMe), in the gas"], "method": {"structure": "The lowest form found of the neutral, a doublet, from starts that the learned potential OrbMol-v2 proposed. It was relaxed in ωB97X-D3(BJ), in PySCF.", "cross_section": "The binary-encounter-Bethe (BEB) model of Kim and Rudd (Phys. Rev. A 50, 3954), a formula with no fitted constant, on the binding and kinetic energies of Hartree–Fock orbitals from PySCF 2.15.1. Those are in def2-TZVP. The level with the largest share (99%) of the orbital that ωB97X-D3(BJ)'s ion lacks is moved to ωB97M-V's vertical ionisation energy, as is any that lies above that, and the others keep Hartree–Fock's energies, which are often too deep. The rates depend strongly on those levels, so they're rougher than the peak. It's the total over all the ions that a collision gives, but leaves out excitation followed by autoionisation. Orbitals of like energies are listed together. Atoms beyond Ne have that basis uncontracted, and SBKJC core potentials, after Huo and Kim (Chem. Phys. Lett. 319, 576). Ionisation from those cores is left out.", "on_G₀W₀'s_levels": "The same sum, on ωB97X-D3(BJ)'s orbitals in that basis, with their binding energies from PySCF's G₀W₀ (density-fitted, by analytic continuation), and with no level moved. Each estimates a band of the photoelectron spectrum, without spin–orbit coupling, though beyond about 20 eV a real band often breaks up into satellites. Levels that DFT puts deeper than 40 eV only keep DFT's energies, and are marked so. A level's make-up is Löwdin's, in the free atoms' orbitals. Each spin has levels of its own, which only roughly stand for the ion's multiplets.", "dipole_and_polarisability": "ωB97M-V without its VV10 term, in PySCF, with all electrons in x2c-TZVPPall and diffuse functions. The polarisability is the electronic part alone, from the dipole in small static fields."}, "checks_against_measurements": ["On 1 measured peak cross section of a transition metal's compound, BEB on Hartree–Fock's levels is off by 0.30 Å² (2.0%), but that is too few to judge. BEB on G₀W₀'s levels is off by 9.7%.", "The rates, and the cross sections away from the peak, aren't checked.", "On 23 measured first photoelectron bands of transition metals' compounds (mostly closed shells), G₀W₀ is off by a mean of 0.25 eV (2.6%) and at most 0.7 eV, which passes the limit of 5% that was set beforehand. Their deeper levels aren't checked.", "On 16 measured polarisabilities (of hydrides, halides, three metallocenes and OsO4), ωB97M-V is off by a mean of 0.31 Å³ (3.6%), which passes the limit of 6% that was set beforehand, as do its trends. It had no case like this one, so this counts as unchecked."], "vertical_ionisation_energy_eV": {"ωB97M-V": 5.88, "PBE0-D3(BJ)": 5.88, "r²SCAN-D4": 5.9, "B2GP-PLYP-D3(BJ)": 5.85}, "Hartree–Fock_orbitals_[binding_eV,kinetic_eV,electrons]": [[7.0, 30.0, 1, "moved to the ionisation energy"], [8.9, 30.7, 2], [9.3, 29.5, 2], [9.8, 31.7, 2], [11.8, 49.2, 4], [13.6, 25.9, 2], [13.7, 29.6, 4], [14.1, 29.2, 2], [14.2, 36.8, 2], [15.0, 34.8, 4], [15.8, 29.3, 4], [16.4, 34.4, 4], [16.6, 46.2, 2], [18.7, 30.9, 2], [19.9, 32.9, 2], [20.5, 35.0, 2], [23.7, 32.8, 2], [24.2, 43.6, 2], [24.7, 39.0, 2], [26.3, 41.0, 2], [27.8, 38.2, 2], [32.0, 39.5, 2], [34.8, 68.9, 2], [39.2, 41.7, 1], [40.4, 40.4, 2], [41.1, 41.2, 3], [67.6, 27.6, 2], [305.6, 435.9, 16], [558.5, 794.4, 2]], "BEB_cross_section_Å²": {"8 eV": 0.519, "10 eV": 1.28, "12 eV": 2.62, "15 eV": 5.03, "20 eV": 10.3, "30 eV": 17.9, "50 eV": 24.2, "70 eV": 25.6, "100 eV": 24.9, "200 eV": 19.8, "500 eV": 11.6, "1000 eV": 7.03}, "its_peak": {"eV": 74, "Å²": 25.6}, "BEB_rate_coefficient_for_Maxwellian_electrons_m³_per_s": {"kT = 2 eV": {"value": 1.8e-15, "with_the_methods'_highest_and_lowest_ionisation_energies": [1.8e-15, 1.8e-15]}, "kT = 3 eV": {"value": 8.9e-15, "with_the_methods'_highest_and_lowest_ionisation_energies": [8.8e-15, 8.9e-15]}, "kT = 5 eV": {"value": 4.3e-14, "with_the_methods'_highest_and_lowest_ionisation_energies": [4.3e-14, 4.3e-14]}, "kT = 10 eV": {"value": 1.9e-13, "with_the_methods'_highest_and_lowest_ionisation_energies": [1.9e-13, 1.9e-13]}}, "on_G₀W₀'s_levels": {"G₀W₀_levels_[binding_eV,kinetic_eV,electrons,make-up]": [[5.9, 29.9, 1, "71% Zr 4d"], [8.6, 32.3, 2, "84% C 2p"], [9.0, 33.0, 3, "75% C 2p"], [9.1, 32.7, 1, "78% C 2p"], [10.6, 50.7, 4, "60% O 2p"], [12.6, 35.2, 2, "71% C 2p, 27% H 1s"], [12.8, 26.2, 4, "58% C 2p, 37% H 1s"], [12.9, 29.1, 2, "77% C 2p"], [12.9, 38.7, 2, "86% C 2p"], [13.6, 35.3, 4, "73% C 2p, 24% H 1s"], [14.6, 29.3, 2, "62% C 2p, 32% H 1s"], [14.6, 33.8, 2, "59% C 2p"], [15.1, 45.4, 2, "38% O 2p, 38% C 2p"], [15.2, 32.8, 4, "48% C 2p, 24% H 1s"], [16.8, 32.8, 2, "62% C 2p, 21% H 1s"], [17.7, 32.4, 2, "53% C 2p, 25% H 1s"], [18.1, 35.7, 2, "51% C 2p, 24% C 2s"], [20.6, 33.6, 2, "50% C 2s, 41% H 1s"], [21.5, 40.2, 2, "45% C 2s, 27% C 2p"], [21.6, 45.4, 2, "36% C 2s, 31% H 1s"], [22.5, 41.7, 2, "54% C 2s, 30% C 2p"], [23.9, 38.8, 2, "56% C 2s, 23% C 2p"], [26.9, 39.9, 2, "63% C 2s, 22% C 2p"], [29.6, 70.2, 2, "60% O 2s"], [35.3, 40.8, 2, "97% Zr 4p"], [36.1, 40.5, 4, "93% Zr 4p"], [59.7, 27.8, 2, "96% Zr 4s", "DFT's"], [279.6, 435.5, 16, "99% C 1s", "DFT's"], [522.4, 793.8, 2, "100% O 1s", "DFT's"]], "BEB_cross_section_Å²": {"8 eV": 0.513, "10 eV": 1.54, "12 eV": 3.17, "15 eV": 6.42, "20 eV": 12.7, "30 eV": 21.4, "50 eV": 28.1, "70 eV": 29.3, "100 eV": 28.3, "200 eV": 22.2, "500 eV": 12.9, "1000 eV": 7.82}, "its_peak": {"eV": 70, "Å²": 29.3}, "BEB_rate_coefficient_for_Maxwellian_electrons_m³_per_s": {"kT = 2 eV": 2.1e-15, "kT = 3 eV": 1.1e-14, "kT = 5 eV": 5.2e-14, "kT = 10 eV": 2.3e-13}, "agreement": "Its first level, at 5.90 eV, is within 1% of ωB97M-V's vertical ionisation energy. Its peak is 14% above that on Hartree–Fock's levels, and its rate at kT = 3 eV is 21% above theirs."}, "in_ωB97M-V": {"dipole_moment_D": 1.54, "mean_polarisability_Å³": 21.4}, "atoms_in_ωB97X-D3(BJ)_Å": "Zr 0.000 0.000 0.000; C -1.322 -1.672 -1.243; C -2.281 -1.085 -0.365; C -3.483 -0.283 -0.777; C -1.897 -1.401 0.956; C -0.712 -2.189 0.917; C -0.371 -2.375 -0.449; H -1.359 -1.645 -2.333; H -3.784 0.417 0.017; H -3.282 0.301 -1.688; H -4.339 -0.946 -0.987; H -2.411 -1.066 1.858; H -0.195 -2.615 1.778; H 0.486 -2.936 -0.825; C -1.079 1.873 0.665; H -1.731 2.224 -0.160; H -0.373 2.695 0.884; H -1.728 1.744 1.549; C 3.212 0.412 -0.758; O 1.860 0.310 -0.423; H 3.776 0.910 0.050; H 3.341 1.003 -1.682; H 3.654 -0.587 -0.922", "run_times": ["ωB97X-D3(BJ) relaxations of a neutral species, with its vibrations, and its single points in four functionals and with spin–orbit coupling, and its ions at that structure, its Hartree–Fock orbitals and its dipole in small fields, in PySCF (23 atoms): 1,620 s on 16 vCPUs (AMD EPYC).", "ωB97X-D3(BJ) single points of a neutral and its cation, with the neutral's Hartree–Fock orbitals and G0W0 levels, in PySCF (23 atoms): 509 s on 16 vCPUs (AMD EPYC)."]}